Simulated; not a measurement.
{"formula": "SrCuPS4", "space_group": "I-4", "property": "surface energy and band edges", "of": {"face": "(1 0 1)", "terminations": ["S, with Sr at 0.52 Å beneath it as cut", "S, with Cu at 0.11 Å beneath it as cut"]}, "method": {"name": "r²SCAN+rVV10 on a slab", "program": "dft"}, "notes": ["The cut breaks 6.0 Sr–S (2.94 to 3.49 Å) and 3.0 Cu–S (2.26 Å) bonds per nm², for the two new faces together.", "The slab's two sides differ, so its energy and stress are their means, and any pair of numbers is in the order of the terminations.", "The slab is bare and stoichiometric. A learned potential (PET-OMat) chose its cut.", "The remaining notes are on the crystal's structure and ground state.", "r²SCAN+rVV10 puts Cu's and Ag's filled d levels too high, so such a compound's gap is typically 0.6 to 1.1 eV too narrow, and can close."], "caution": "Some of these results are doubtful; see the notes after them.", "values": {"mean_surface_energy_J_per_m2": null, "ionisation_energy_eV": null, "electron_affinity_eV": null}, "structure": {"cell": {"a": 6.572, "c": 7.772}, "sites": [["Sr", "2a", 0, 0, 0], ["Cu", "2b", 0, 0, 0.5], ["P", "2c", 0, 0.5, 0.25], ["S", "8g", 0.1543, 0.2632, 0.3672]], "relaxed_in": "r²SCAN+rVV10", "starting_structure": "a calculated one from the Alexandria database", "slab": {"atoms": 28, "thickness_A": 20.1, "surface_cell": {"a": 6.06, "b": 6.06, "gamma": 65.7}}}, "ground_state": {"method": "r²SCAN+rVV10", "program": "dft", "energy_above_hull_meV_per_atom": 114, "magnetic_order": "none"}, "notes_on_the_results": {"notes": ["As cut, the slab has an electric field inside, from a polar cut or from charge that passes between its sides, and it wasn't relaxed. Another termination of this face needn't have one. Such a field tilts a slab's levels, and makes its energy depend on its thickness. So its figures are unreliable, and none is given as a value."], "on_the_method": {"known_error": "None applies, since it gives no value."}}, "run_times": {"this_property": ["The learned potential PET-OMat, first guess at the structure, which DFT may not use (7 atoms): 10 s on 4 vCPUs (Intel Xeon).", "The learned potential PET-OMat, screening and relaxations of candidate slabs, 4 runs (at most 128 atoms): from 73 s (1 face) to 7.3 min (13 faces) on 16 vCPUs, summing to 12 min.", "r²SCAN+rVV10 single point, 9 runs: from 10 s (28 atoms, 4 k-points, cell with vacuum) to 61 s (28 atoms, 81 k-points, cell with vacuum) on 16 vCPUs, summing to 4.3 min.", "r²SCAN+rVV10 single point, 4 runs: from 17 s (7 atoms, 96 k-points) to 31 s (14 atoms, 54 k-points) on 4 vCPUs (Intel Xeon), summing to 99 s.", "r²SCAN+rVV10 relaxation in a fixed cell, 3 runs (6 k-points, cell with vacuum): from 28 s (28 atoms, 7 steps) to 62 s (42 atoms, 9 steps) on 16 vCPUs, summing to 2.4 min.", "r²SCAN+rVV10 single point with band energies (42 atoms, 12 k-points, bands at 17 k-points, cell with vacuum): 45 s on 16 vCPUs (AMD EPYC).", "r²SCAN+rVV10 single point with band energies (7 atoms, 4×4×4 k-mesh, bands at 1 k-point): 13 s on 4 vCPUs (Intel Xeon).", "HSE06 single point with band energies (7 atoms, 4×4×4 k-mesh, bands at 2 k-points): 22 s on 16 vCPUs (Intel Xeon).", "HSE06 single point (28 atoms, 4 k-points, cell with vacuum): 24 s on 16 vCPUs (AMD EPYC).", "Together these used 5.5 vCPU-hours.", "These runs were for 4 cuts of its faces together."]}}